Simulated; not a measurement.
{"material": "amorphous Sr₀.₇Ge₀.₃O₁.₃ on Si", "family": "amorphous insulators on silicon, germanium and other cubic channels", "design": {"channel": "Si", "host": "Sr", "guest": "Ge", "share": 0.3, "nitrogen": 0}, "what": "one periodic stack of amorphous Sr₀.₇Ge₀.₃O₁.₃ and Si(001), with two interfaces", "formula": "Sr35Ge15O81Si88", "method": "A stack is periodic, with two abrupt interfaces on Si(001), and has no native oxide, interlayer, hydrogen or fixed charge. The insulator has just enough extra anions to take the electrons of the faces' cut bonds. The insulator was melted and quenched between the faces by the learned potential PET-MAD, with every mass set to 25 u, under restraints that keep the channel whole, its back bonds free of anions, the anions apart and the film unpolarised. Then r²SCAN relaxed it for up to about eight steps at one k-point, with the channel's inner planes held, and lined up the two sides by the potentials at their atoms. The insulator's edges are medians over 6 cells of the glass alone, which PET-MAD quenched and r²SCAN relaxed. They are from PBE0 with 1/ε∞ of exact exchange, in one snapshot of PET-MAD's zero-point and 300 K vibrations. The channel's edges are HSE06's at r²SCAN's lattice, with the valence edge raised as spin–orbit coupling raises r²SCAN's. The code is our DFT code, but for the channel's lattice and spin–orbit shift and the glass's ε∞, which are VASP's.", "check_against_measurements": {"summary": "This method failed its check, against internal photoemission from one group on 12 channels and photoemission from seven groups on silicon. Between channels, a change in the insulator's conduction edge over the channel's valence edge was 0.68 eV off (root mean square), where 0.5 was allowed and predicting no change gives 0.70. A change of insulator was 0.69 eV off for electrons, against 0.64, and 0.87 for holes, against 0.92. Without silica, both were about twice as far off as predicting no change. Against internal photoemission, the conduction edges of insulators other than silica lay 0.5 eV too low on silicon, on average, and 0.5 eV too high on germanium. Barriers for holes were 0.7 eV too high on average, and Al₂O₃'s and HfO₂'s on silicon 0.9 to 2.3 eV too high. Nine of the alloy channels weren't compared, SiGe among them. The channel's gap, which the barrier for electrons subtracts, is unchecked, as are the density, the permittivity and the bonds.", "properties": {}}, "caveats": ["The potential feels no long-range field, and it sets where the ions near the interface end up, and so the interface's dipole. Melting eight pairs again in r²SCAN moved their mean barriers by up to 0.7 eV, and the standard errors leave that out.", "A stack has a gap if r²SCAN gives it over 0.3 eV at its one k-point. The others are averaged in, and the mean is unsound if they are the majority.", "By our own rule, a cell is partly crystallised if its cations' strongest Bragg peak is over half a perfect crystal's. Glassy ones have 0.15 to 0.4 of it, and some lie between.", "The hybrid's gaps of these glasses can miss those of real films by about 2 eV either way. Silica's is 9.9 eV against a measured 8.9 (Afanas'ev and Stesmans, 2000)."], "this_stack": {"electron_barrier_ev": 0.272, "hole_barrier_ev": 3.769, "r2scan_gap_at_one_k_point_ev": 0.249}, "mean_of_all_stacks": {"electron_barrier_ev": 0.93, "hole_barrier_ev": 3.112, "percent_with_a_gap": 80.0}, "partly_crystallised": false, "strongest_bragg_peak_of_the_cations": 0.251, "mean_atom_of_the_channel_faces": {"bonds_to_insulator_anions": 2.312, "bonds_to_insulator_cations": 0.0, "bonds_along_the_face": 0.0, "share_with_under_four_bonds": 0.0}, "largest_force_left_ev_angstrom": 0.18, "quench_ps": 13.8, "structure_from_learned_potential": {"lattice_angstrom": [[10.88, 0.0, 0.0], [0.0, 10.88, 0.0], [0.0, 0.0, 33.898]], "sites_fractional": [["Si", 0.019, 0.019, 0.4045], ["Si", 0.2015, 0.2581, 0.4165], ["Si", 0.0319, 0.4797, 0.4152], ["Si", 0.2239, 0.721, 0.4064], ["Si", 0.4866, 0.9963, 0.4015], ["Si", 0.7866, 0.2833, 0.4071], ["Si", 0.5207, 0.5222, 0.3997], ["Si", 0.7414, 0.7249, 0.4017], ["Si", 0.1283, 0.3739, 0.3583], ["Si", 0.3687, 0.1376, 0.3633], ["Si", 0.1269, 0.8731, 0.3645], ["Si", 0.3775, 0.6349, 0.3626], ["Si", 0.6343, 0.3755, 0.3628], ["Si", 0.8732, 0.1257, 0.3651], ["Si", 0.6267, 0.8742, 0.3627], ["Si", 0.8916, 0.6131, 0.3643], ["Si", 0.9991, 0.2473, 0.3216], ["Si", 0.2528, 0.0017, 0.323], ["Si", 0.9989, 0.7509, 0.3228], ["Si", 0.2553, 0.5027, 0.3215], ["Si", 0.5014, 0.2512, 0.3224], ["Si", 0.7507, 0.0009, 0.3227], ["Si", 0.5022, 0.7539, 0.321], ["Si", 0.7564, 0.5039, 0.322], ["Si", 0.125, 0.125, 0.2808], ["Si", 0.375, 0.375, 0.2808], ["Si", 0.125, 0.625, 0.2808], ["Si", 0.375, 0.875, 0.2808], ["Si", 0.625, 0.125, 0.2808], ["Si", 0.875, 0.375, 0.2808], ["Si", 0.625, 0.625, 0.2808], ["Si", 0.875, 0.875, 0.2808], ["Si", 0.0, 0.0, 0.2407], ["Si", 0.25, 0.25, 0.2407], ["Si", 0.0, 0.5, 0.2407], ["Si", 0.25, 0.75, 0.2407], ["Si", 0.5, 0.0, 0.2407], ["Si", 0.75, 0.25, 0.2407], ["Si", 0.5, 0.5, 0.2407], ["Si", 0.75, 0.75, 0.2407], ["Si", 0.125, 0.375, 0.2006], ["Si", 0.375, 0.125, 0.2006], ["Si", 0.125, 0.875, 0.2006], ["Si", 0.375, 0.625, 0.2006], ["Si", 0.625, 0.375, 0.2006], ["Si", 0.875, 0.125, 0.2006], ["Si", 0.625, 0.875, 0.2006], ["Si", 0.875, 0.625, 0.2006], ["Si", 0.0, 0.25, 0.1605], ["Si", 0.25, 0.0, 0.1605], ["Si", 0.0, 0.75, 0.1605], ["Si", 0.25, 0.5, 0.1605], ["Si", 0.5, 0.25, 0.1605], ["Si", 0.75, 0.0, 0.1605], ["Si", 0.5, 0.75, 0.1605], ["Si", 0.75, 0.5, 0.1605], ["Si", 0.125, 0.125, 0.1204], ["Si", 0.375, 0.375, 0.1204], ["Si", 0.125, 0.625, 0.1204], ["Si", 0.375, 0.875, 0.1204], ["Si", 0.625, 0.125, 0.1204], ["Si", 0.875, 0.375, 0.1204], ["Si", 0.625, 0.625, 0.1204], ["Si", 0.875, 0.875, 0.1204], ["Si", 0.9995, 0.9989, 0.0812], ["Si", 0.2476, 0.2501, 0.0803], ["Si", 0.9982, 0.5023, 0.0789], ["Si", 0.2551, 0.7448, 0.081], ["Si", 0.4949, 0.0031, 0.0781], ["Si", 0.7509, 0.2488, 0.0788], ["Si", 0.5022, 0.4983, 0.0804], ["Si", 0.7458, 0.755, 0.0786], ["Si", 0.1219, 0.3724, 0.039], ["Si", 0.3593, 0.12, 0.039], ["Si", 0.1256, 0.8686, 0.0444], ["Si", 0.3763, 0.6199, 0.0396], ["Si", 0.6224, 0.3725, 0.0388], ["Si", 0.8766, 0.1194, 0.0391], ["Si", 0.6137, 0.8772, 0.0355], ["Si", 0.8806, 0.6366, 0.0395], ["Si", 0.0194, 0.2254, 0.998], ["Si", 0.2032, 0.9967, 0.9919], ["Si", 0.9884, 0.794, 0.9903], ["Si", 0.2665, 0.4792, 0.9999], ["Si", 0.4685, 0.2651, 0.9999], ["Si", 0.7615, 0.9859, 0.9967], ["Si", 0.5108, 0.7216, 0.9951], ["Si", 0.7364, 0.5234, 0.0017], ["O", 0.9855, 0.5549, 0.4549], ["O", 0.6435, 0.9518, 0.8046], ["Sr", 0.7638, 0.01, 0.4677], ["Sr", 0.6706, 0.3248, 0.7368], ["Sr", 0.4513, 0.0665, 0.7974], ["O", 0.9284, 0.4053, 0.5307], ["O", 0.6507, 0.866, 0.5169], ["O", 0.8608, 0.114, 0.5233], ["Sr", 0.008, 0.4845, 0.9305], ["O", 0.7381, 0.2969, 0.6159], ["O", 0.64, 0.5471, 0.7583], ["O", 0.1573, 0.5676, 0.5411], ["Ge", 0.2111, 0.5648, 0.8244], ["O", 0.7336, 0.0454, 0.9538], ["Sr", 0.9879, 0.9963, 0.561], ["O", 0.122, 0.3702, 0.4415], ["O", 0.9178, 0.6673, 0.5433], ["Sr", 0.4872, 0.0334, 0.9218], ["Sr", 0.5055, 0.2635, 0.455], ["O", 0.8624, 0.5893, 0.879], ["O", 0.6119, 0.7708, 0.873], ["O", 0.7811, 0.7409, 0.8037], ["O", 0.3624, 0.6199, 0.8255], ["O", 0.157, 0.5846, 0.4084], ["O", 0.6263, 0.1808, 0.8724], ["Sr", 0.7359, 0.9032, 0.7342], ["O", 0.9905, 0.7002, 0.9529], ["Sr", 0.0211, 0.2324, 0.4922], ["O", 0.3225, 0.0617, 0.8573], ["O", 0.574, 0.0979, 0.5581], ["O", 0.0222, 0.4842, 0.6054], ["Ge", 0.5555, 0.3091, 0.8504], ["O", 0.5733, 0.9122, 0.6864], ["O", 0.9557, 0.2652, 0.9569], ["O", 0.4597, 0.4732, 0.4402], ["O", 0.8297, 0.9099, 0.8644], ["O", 0.395, 0.9357, 0.5255], ["O", 0.7798, 0.7729, 0.4457], ["Sr", 0.3334, 0.7468, 0.5665], ["Ge", 0.8135, 0.4612, 0.8527], ["O", 0.0666, 0.1184, 0.8656], ["Ge", 0.7074, 0.4277, 0.6448], ["O", 0.4211, 0.3629, 0.8715], ["O", 0.4694, 0.5711, 0.5868], ["Ge", 0.1662, 0.0685, 0.7709], ["O", 0.9798, 0.836, 0.6793], ["Sr", 0.9942, 0.7474, 0.8469], ["O", 0.1071, 0.6474, 0.7947], ["Sr", 0.9946, 0.7536, 0.4746], ["O", 0.8806, 0.654, 0.7361], ["Ge", 0.9347, 0.9596, 0.6509], ["Sr", 0.964, 0.2842, 0.6421], ["O", 0.4618, 0.7384, 0.9503], ["Sr", 0.4747, 0.5884, 0.8847], ["O", 0.7181, 0.5833, 0.6307], ["Ge", 0.7789, 0.6075, 0.7723], ["O", 0.2964, 0.4095, 0.6667], ["O", 0.2947, 0.2231, 0.4527], ["Sr", 0.8256, 0.1261, 0.8323], ["Sr", 0.7613, 0.7155, 0.9293], ["O", 0.0837, 0.9055, 0.9698], ["O", 0.2178, 0.4205, 0.799], ["Sr", 0.523, 0.6932, 0.656], ["O", 0.5333, 0.8596, 0.5923], ["Sr", 0.7331, 0.2744, 0.5453], ["Sr", 0.4285, 0.491, 0.7709], ["Sr", 0.9667, 0.0277, 0.9233], ["O", 0.5623, 0.0525, 0.439], ["Ge", 0.27, 0.5732, 0.6806], ["O", 0.8439, 0.0615, 0.6845], ["O", 0.897, 0.3805, 0.4167], ["Sr", 0.2635, 0.4618, 0.5946], ["Ge", 0.9279, 0.1318, 0.726], ["O", 0.0112, 0.2596, 0.7132], ["Ge", 0.4301, 0.3109, 0.6689], ["O", 0.7342, 0.2599, 0.4523], ["O", 0.1312, 0.8772, 0.8867], ["O", 0.5443, 0.282, 0.7992], ["O", 0.1273, 0.1272, 0.9833], ["Sr", 0.5107, 0.7743, 0.4641], ["Sr", 0.3493, 0.1585, 0.5576], ["O", 0.1572, 0.0981, 0.5301], ["O", 0.2872, 0.6552, 0.6362], ["Sr", 0.3849, 0.0257, 0.6867], ["O", 0.6309, 0.6207, 0.4166], ["O", 0.458, 0.2333, 0.7134], ["Sr", 0.1112, 0.794, 0.7401], ["O", 0.0215, 0.0114, 0.7437], ["O", 0.5275, 0.2123, 0.9603], ["O", 0.1528, 0.5428, 0.8724], ["O", 0.0346, 0.0657, 0.629], ["O", 0.4097, 0.1997, 0.6321], ["O", 0.8058, 0.1516, 0.7592], ["Sr", 0.2292, 0.7554, 0.9372], ["Ge", 0.5442, 0.9431, 0.5464], ["Sr", 0.6492, 0.0427, 0.6289], ["O", 0.5575, 0.4161, 0.6675], ["O", 0.4263, 0.6333, 0.5118], ["O", 0.3727, 0.3772, 0.9888], ["O", 0.6337, 0.6317, 0.9891], ["Ge", 0.1722, 0.9976, 0.8553], ["O", 0.1341, 0.9382, 0.8078], ["Ge", 0.703, 0.844, 0.8383], ["O", 0.3866, 0.6167, 0.7123], ["Sr", 0.93, 0.6223, 0.6629], ["Sr", 0.7847, 0.502, 0.4707], ["O", 0.3888, 0.9013, 0.4205], ["Sr", 0.2585, 0.522, 0.4755], ["Sr", 0.7136, 0.7031, 0.5682], ["O", 0.2237, 0.7566, 0.4542], ["O", 0.4048, 0.3735, 0.535], ["O", 0.108, 0.1355, 0.4197], ["O", 0.8489, 0.4823, 0.8008], ["Sr", 0.2472, 0.9964, 0.4685], ["O", 0.2831, 0.9774, 0.7453], ["O", 0.8291, 0.9148, 0.6141], ["Sr", 0.0405, 0.4511, 0.7538], ["O", 0.211, 0.5388, 0.9608], ["O", 0.8547, 0.8686, 0.9835], ["Ge", 0.4932, 0.5106, 0.5389], ["O", 0.6495, 0.4922, 0.5286], ["Sr", 0.7321, 0.2724, 0.9354], ["Ge", 0.0016, 0.5306, 0.5545], ["O", 0.9845, 0.9644, 0.4481], ["O", 0.8158, 0.4121, 0.6832], ["O", 0.8747, 0.3249, 0.87], ["O", 0.1237, 0.5808, 0.7011], ["O", 0.6494, 0.4486, 0.8592], ["O", 0.3095, 0.9659, 0.9606], ["Sr", 0.2133, 0.2937, 0.8584], ["O", 0.7863, 0.4842, 0.9585]]}, "structure_after_r2scan": {"lattice_angstrom": [[10.88, 0.0, 0.0], [0.0, 10.88, 0.0], [0.0, 0.0, 33.898]], "sites_fractional": [["Si", 0.0166, 0.0204, 0.4045], ["Si", 0.1993, 0.2586, 0.4161], ["Si", 0.0322, 0.4793, 0.4149], ["Si", 0.2226, 0.7201, 0.4056], ["Si", 0.4906, 0.9914, 0.4034], ["Si", 0.789, 0.2835, 0.4058], ["Si", 0.518, 0.5241, 0.3987], ["Si", 0.7386, 0.7255, 0.402], ["Si", 0.1318, 0.3708, 0.3571], ["Si", 0.3746, 0.1298, 0.3621], ["Si", 0.125, 0.8736, 0.3652], ["Si", 0.3764, 0.6365, 0.3621], ["Si", 0.6337, 0.3764, 0.3632], ["Si", 0.8731, 0.1258, 0.3647], ["Si", 0.6273, 0.8745, 0.3618], ["Si", 0.8879, 0.6165, 0.3634], ["Si", 0.9988, 0.2466, 0.3212], ["Si", 0.2506, 0.9997, 0.323], ["Si", 0.9998, 0.7517, 0.3227], ["Si", 0.2564, 0.5038, 0.3212], ["Si", 0.5027, 0.2517, 0.3225], ["Si", 0.7513, 0.0014, 0.3224], ["Si", 0.5016, 0.7539, 0.3207], ["Si", 0.7549, 0.5031, 0.3218], ["Si", 0.125, 0.125, 0.2808], ["Si", 0.375, 0.375, 0.2808], ["Si", 0.125, 0.625, 0.2808], ["Si", 0.375, 0.875, 0.2808], ["Si", 0.625, 0.125, 0.2808], ["Si", 0.875, 0.375, 0.2808], ["Si", 0.625, 0.625, 0.2808], ["Si", 0.875, 0.875, 0.2808], ["Si", 0.0, 0.0, 0.2407], ["Si", 0.25, 0.25, 0.2407], ["Si", 0.0, 0.5, 0.2407], ["Si", 0.25, 0.75, 0.2407], ["Si", 0.5, 0.0, 0.2407], ["Si", 0.75, 0.25, 0.2407], ["Si", 0.5, 0.5, 0.2407], ["Si", 0.75, 0.75, 0.2407], ["Si", 0.125, 0.375, 0.2006], ["Si", 0.375, 0.125, 0.2006], ["Si", 0.125, 0.875, 0.2006], ["Si", 0.375, 0.625, 0.2006], ["Si", 0.625, 0.375, 0.2006], ["Si", 0.875, 0.125, 0.2006], ["Si", 0.625, 0.875, 0.2006], ["Si", 0.875, 0.625, 0.2006], ["Si", 0.0, 0.25, 0.1605], ["Si", 0.25, 0.0, 0.1605], ["Si", 0.0, 0.75, 0.1605], ["Si", 0.25, 0.5, 0.1605], ["Si", 0.5, 0.25, 0.1605], ["Si", 0.75, 0.0, 0.1605], ["Si", 0.5, 0.75, 0.1605], ["Si", 0.75, 0.5, 0.1605], ["Si", 0.125, 0.125, 0.1204], ["Si", 0.375, 0.375, 0.1204], ["Si", 0.125, 0.625, 0.1204], ["Si", 0.375, 0.875, 0.1204], ["Si", 0.625, 0.125, 0.1204], ["Si", 0.875, 0.375, 0.1204], ["Si", 0.625, 0.625, 0.1204], ["Si", 0.875, 0.875, 0.1204], ["Si", 0.0001, 0.9984, 0.0814], ["Si", 0.2469, 0.2508, 0.0805], ["Si", 0.9952, 0.5046, 0.0788], ["Si", 0.2539, 0.7457, 0.0811], ["Si", 0.4922, 0.0054, 0.0786], ["Si", 0.7492, 0.2503, 0.0787], ["Si", 0.501, 0.4992, 0.0796], ["Si", 0.7462, 0.7531, 0.0788], ["Si", 0.1202, 0.3748, 0.0397], ["Si", 0.3529, 0.1173, 0.0389], ["Si", 0.1242, 0.8677, 0.0444], ["Si", 0.3723, 0.6202, 0.0386], ["Si", 0.6192, 0.3709, 0.0375], ["Si", 0.8768, 0.1209, 0.0396], ["Si", 0.6126, 0.8774, 0.0371], ["Si", 0.8785, 0.6375, 0.038], ["Si", 0.0183, 0.2295, 0.9987], ["Si", 0.2005, 0.9988, 0.9949], ["Si", 0.9882, 0.7946, 0.9934], ["Si", 0.2645, 0.4754, 0.999], ["Si", 0.4612, 0.2605, 0.001], ["Si", 0.762, 0.9841, 0.9991], ["Si", 0.5104, 0.7247, 0.9961], ["Si", 0.7323, 0.5248, 0.0019], ["O", 0.9869, 0.5522, 0.4556], ["O", 0.6421, 0.9907, 0.8111], ["Sr", 0.7636, 0.0144, 0.4712], ["Sr", 0.6897, 0.3552, 0.7418], ["Sr", 0.4578, 0.1055, 0.8041], ["O", 0.9276, 0.4071, 0.5329], ["O", 0.6533, 0.8677, 0.5203], ["O", 0.8605, 0.118, 0.5278], ["Sr", 0.003, 0.4938, 0.9324], ["O", 0.7348, 0.3277, 0.6191], ["O", 0.6254, 0.5834, 0.7525], ["O", 0.1703, 0.5327, 0.5443], ["Ge", 0.2234, 0.5985, 0.8288], ["O", 0.7288, 0.0428, 0.956], ["Sr", 0.0013, 0.0082, 0.5643], ["O", 0.123, 0.3699, 0.4418], ["O", 0.9432, 0.6719, 0.5424], ["Sr", 0.4975, 0.9957, 0.9359], ["Sr", 0.5089, 0.2674, 0.4513], ["O", 0.8764, 0.6194, 0.8754], ["O", 0.6216, 0.8105, 0.8788], ["O", 0.7649, 0.7759, 0.8034], ["O", 0.3736, 0.6564, 0.8246], ["O", 0.1529, 0.5836, 0.4067], ["O", 0.6741, 0.2429, 0.8728], ["Sr", 0.7268, 0.9441, 0.743], ["O", 0.9927, 0.7046, 0.9538], ["Sr", 0.0188, 0.2368, 0.4937], ["O", 0.3258, 0.0997, 0.861], ["O", 0.5773, 0.0834, 0.5697], ["O", 0.0166, 0.4976, 0.6083], ["Ge", 0.5838, 0.3534, 0.85], ["O", 0.5736, 0.939, 0.6892], ["O", 0.9527, 0.2709, 0.9573], ["O", 0.4529, 0.477, 0.4388], ["O", 0.8451, 0.9394, 0.8627], ["O", 0.3977, 0.9276, 0.533], ["O", 0.7757, 0.773, 0.4462], ["Sr", 0.3482, 0.7192, 0.5716], ["Ge", 0.831, 0.5059, 0.8427], ["O", 0.0729, 0.1487, 0.8711], ["Ge", 0.7073, 0.459, 0.6477], ["O", 0.4512, 0.404, 0.8733], ["O", 0.4469, 0.5185, 0.5845], ["Ge", 0.1749, 0.106, 0.776], ["O", 0.0641, 0.8657, 0.6784], ["Sr", 0.0063, 0.7807, 0.8479], ["O", 0.1189, 0.6714, 0.7959], ["Sr", 0.9919, 0.7551, 0.4725], ["O", 0.8164, 0.7381, 0.7257], ["Ge", 0.9746, 0.9758, 0.656], ["Sr", 0.9536, 0.3115, 0.6461], ["O", 0.4661, 0.7549, 0.9508], ["Sr", 0.4855, 0.6279, 0.8849], ["O", 0.7212, 0.6123, 0.6327], ["Ge", 0.7585, 0.6587, 0.7662], ["O", 0.3076, 0.4374, 0.6874], ["O", 0.2983, 0.2204, 0.4502], ["Sr", 0.8545, 0.1601, 0.8359], ["Sr", 0.7711, 0.72, 0.9329], ["O", 0.0779, 0.9098, 0.971], ["O", 0.2303, 0.4461, 0.8088], ["Sr", 0.5457, 0.7152, 0.6732], ["O", 0.5508, 0.836, 0.5965], ["Sr", 0.7237, 0.2791, 0.5495], ["Sr", 0.4273, 0.516, 0.7732], ["Sr", 0.97, 0.0399, 0.9282], ["O", 0.5664, 0.0519, 0.44], ["Ge", 0.2635, 0.6008, 0.6875], ["O", 0.8668, 0.062, 0.6886], ["O", 0.8994, 0.3827, 0.4146], ["Sr", 0.2517, 0.4491, 0.6075], ["Ge", 0.9399, 0.1474, 0.7291], ["O", 0.0055, 0.2846, 0.7158], ["Ge", 0.439, 0.3464, 0.673], ["O", 0.742, 0.2588, 0.4517], ["O", 0.1398, 0.9039, 0.8887], ["O", 0.5515, 0.3166, 0.8], ["O", 0.1244, 0.1305, 0.9832], ["Sr", 0.5182, 0.7686, 0.4676], ["Sr", 0.3636, 0.164, 0.5576], ["O", 0.1659, 0.1052, 0.5295], ["O", 0.2908, 0.65, 0.6392], ["Sr", 0.3914, 0.0635, 0.6895], ["O", 0.629, 0.6213, 0.4161], ["O", 0.4948, 0.2534, 0.7108], ["Sr", 0.1685, 0.8254, 0.7456], ["O", 0.0461, 0.0376, 0.7455], ["O", 0.5156, 0.2008, 0.961], ["O", 0.1728, 0.6009, 0.8775], ["O", 0.0388, 0.0986, 0.6294], ["O", 0.3807, 0.2567, 0.6341], ["O", 0.815, 0.1637, 0.7612], ["Sr", 0.2201, 0.7567, 0.9387], ["Ge", 0.5475, 0.9321, 0.5535], ["Sr", 0.6801, 0.0192, 0.6336], ["O", 0.554, 0.462, 0.6686], ["O", 0.4332, 0.6173, 0.5123], ["O", 0.368, 0.3721, 0.9866], ["O", 0.6283, 0.6305, 0.9871], ["Ge", 0.1791, 0.0304, 0.8604], ["O", 0.1479, 0.9744, 0.8113], ["Ge", 0.7083, 0.8799, 0.8422], ["O", 0.3594, 0.6802, 0.7198], ["Sr", 0.9342, 0.6692, 0.6656], ["Sr", 0.7872, 0.4965, 0.4713], ["O", 0.3952, 0.8964, 0.4237], ["Sr", 0.2564, 0.5251, 0.4751], ["Sr", 0.7325, 0.6989, 0.5676], ["O", 0.2205, 0.7534, 0.4536], ["O", 0.4753, 0.3365, 0.5232], ["O", 0.107, 0.1359, 0.419], ["O", 0.8508, 0.5404, 0.789], ["Sr", 0.2506, 0.9976, 0.4691], ["O", 0.3035, 0.0273, 0.7511], ["O", 0.8697, 0.9004, 0.6236], ["Sr", 0.0566, 0.4621, 0.7622], ["O", 0.2087, 0.5306, 0.9588], ["O", 0.8531, 0.8689, 0.9844], ["Ge", 0.5037, 0.4911, 0.5371], ["O", 0.664, 0.51, 0.532], ["Sr", 0.7179, 0.2717, 0.9456], ["Ge", 0.0099, 0.528, 0.5559], ["O", 0.9792, 0.9689, 0.4483], ["O", 0.8126, 0.4438, 0.6865], ["O", 0.9142, 0.3727, 0.8459], ["O", 0.1135, 0.5969, 0.7051], ["O", 0.6672, 0.4988, 0.8481], ["O", 0.3036, 0.9609, 0.9628], ["Sr", 0.2443, 0.3214, 0.872], ["O", 0.7844, 0.4893, 0.9577]]}, "definitions": "The barrier for holes is the channel's valence edge less the insulator's, and that for electrons is the insulator's conduction edge less the channel's. By our own rule, the glass's valence edge passes over one filled level for every 20 anions, which in oxides usually puts it 0.2 to 0.7 eV under the highest, and with nitrogen can put it further. Its conduction edge passes over up to as many empty levels that are spread over fewer than ten atoms.", "run_times": ["r²SCAN and HSE06 on the channel's crystal in our DFT code (8 atoms): 26 s on 16 vCPUs (Intel Xeon).", "melt, quench and vibrations of the glass with PET-MAD, 6 runs (106 atoms): 2,012 to 3,571 s each on 4 vCPUs (AMD EPYC).", "r²SCAN relaxation of the glass in our DFT code, 6 runs (106 atoms): 217 to 893 s each on 16 vCPUs (AMD EPYC, Intel Xeon).", "levels of the glass in our DFT code, once with HSE06 and twice with dielectric-dependent PBE0, 6 runs (106 atoms): 427 to 616 s each on 16 vCPUs (AMD EPYC, Intel Xeon).", "melt and quench of the insulator on the channel with PET-MAD, 10 runs (219 atoms): 464 to 1,565 s each on 16 vCPUs (AMD EPYC, Intel Xeon).", "r²SCAN relaxation of the stack in our DFT code, 10 runs (219 atoms): 166 to 361 s each on 16 vCPUs (AMD EPYC, Intel Xeon)."]}